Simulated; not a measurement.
{"formula": "AgGaS2", "space_group": "I-42d", "property": "the electronic and static permittivities, Born charges and optical vibrations at Γ", "method": {"name": "the dielectric response, starting from the crystal as relaxed in revPBE+D3", "program": "our DFT code", "run_in": "revPBE+D3", "as_run": ["Our DFT code calculated the response to a field and the vibrations at Γ by perturbation theory in revPBE+D3, for the relaxed crystal. The k-mesh may be coarse for the vibrations. It wasn't refined further, since a small error in their forces would change the static permittivity by under 4%."], "by_quantity": ["birefringence: revPBE+D3, of the electrons alone, at long wavelengths; in size", "refractive index: revPBE+D3, of the electrons alone, at long wavelengths"], "in_general": "Perturbation theory gives the electronic permittivity and, except in most magnets, the Born charges. Where it can't take the ground state's functional, another stands in. Harmonic vibrations give the ions' part. Against measurements, r²SCAN's electronic permittivity was typically 5% off (HSE06's 2%), at worst 31% high or 66% low, and the top frequency 3%. Across 120 crystals, r²SCAN's static permittivity was typically 4% off below 20, and 21% above. Our DFT code gives the electrons' response and force constants. A repeat uses VASP. Our own scripts take slopes where runs give only forces or Berry phases, impose symmetry and sum rules, find the modes, and apply Gonze and Lee's formulas.", "caveats": ["In our tests r²SCAN's ε∞ was 7% above measurement in GaAs, but 29% in Cu₂O, whose band edge has d states."]}, "notes": ["Our DFT code calculated the response to a field and the vibrations at Γ by perturbation theory in revPBE+D3, for the relaxed crystal. The k-mesh may be coarse for the vibrations. It wasn't refined further, since a small error in their forces would change the static permittivity by under 4%."], "caution": "Some of these results are doubtful; see the notes after them.", "structure": {"cell": {"a": 5.725, "c": 10.252}, "sites": [["Ag", "4a", 0, 0, 0], ["Ga", "4b", 0, 0, 0.5], ["S", "8d", 0.2853, 0.25, 0.125]], "relaxed_in": "revPBE+D3", "starting_structure": "a measured one from the Crystallography Open Database"}, "values": {"electronic_permittivity": 6.96, "static_permittivity": 9.6, "refractive_index": 2.638, "birefringence": 0.08, "lowest_optical_vibration_at_Γ_in_cm⁻¹": 18, "highest_vibration_at_Γ_without_the_longitudinal_shift_in_cm⁻¹": 369, "highest_vibration_at_Γ_with_the_longitudinal_shift_in_cm⁻¹": 393}, "notes_on_the_results": {"notes": ["Electronic permittivity ε∞, with the ions held: 7.10 in the plane of a and b and 6.68 along c, with a mean of 6.96. Well below the gap and above the vibrations, the mean gives a refractive index of 2.638, and the birefringence is 0.080, with the lower index for a field along c. In revPBE+D3, whose gaps are usually too narrow, the least direct gap is only 1.21 eV, so the index and the figures that follow from it may be too large. In our tests r²SCAN's ε∞ was 7% above measurement in GaAs, but 29% in Cu₂O, whose band edge has d states.", "Born charges in e, as means over directions: Ag +1.02, Ga +2.75, S −1.89 (principal values −2.77, −1.68 and −1.21).", "Static permittivity, with the ions free and the cell held: 9.59 in the plane of a and b and 9.50 along c, with a mean of 9.56. Of the 2.60 that the ions add to the mean, 0.91 comes from the vibration at 324 cm⁻¹ (kinetic energy 61% S and 38% Ga), 0.59 from that at 210 cm⁻¹ (81% S and 10% Ga) and 0.34 from that at 364 cm⁻¹ (81% S and 19% Ga). The lowest vibration that adds 0.1 or more is at 159 cm⁻¹ (56% Ga, 26% Ag and 19% S), and adds 0.13. The polar vibrations' mean frequency, weighted by what each adds and taken over inverse squares, is 259 cm⁻¹. That leaves out those under 159 cm⁻¹, which together add only 0.10.", "Optical vibrations at Γ, without the longitudinal shift, in cm⁻¹: 18* (×2), 58, 60*, 96* (×2), 159* (×2), 186, 210*, 230* (×2), 249, 295, 324* (×2), 335, 358, 364*, 369* (×2). Those marked * are infrared-active. The lowest one's kinetic energy is 78% Ag and 17% S, and the highest one's 80% S and 19% Ga. With the field that a long polar wave brings, the highest frequency in any direction is 393 cm⁻¹.", "The lowest frequency is too near zero to tell whether the crystal would distort, since for such a vibration a real one under 20 cm⁻¹ can't be told from an imaginary one."], "on_the_method": {"caveats": ["In revPBE+D3, whose gaps are usually too narrow, the least direct gap is only 1.21 eV, so the index and the figures that follow from it may be too large.", "The lowest frequency is too near zero to tell whether the crystal would distort, since for such a vibration a real one under 20 cm⁻¹ can't be told from an imaginary one."]}}, "run_times": {"this_calculation": ["Our DFT code, revPBE+D3 DFPT Γ-point phonons, permittivity and Born charges with their ground state (8 atoms, 147 k-points, 960-point non-uniform k-mesh for the field's response in a reduced basis): 4.8 min on 16 vCPUs (Intel Xeon)."]}}